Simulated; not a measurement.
{"formula": "Ba8Bi10O27", "space_group": "R-3", "property": "barrier to an atom's migration", "of": {"atom": "O", "mechanism": "vacancy", "path": "the easiest"}, "method": {"name": "a search for hops in the learned potential PET-MAD, which gave no path to be calculated in r²SCAN", "program": "UPET 0.3.1 and ASE 3.30", "known_error": "Nonmetals' vacancies in metals weren't tested against measurements, but plain r²SCAN missed 15 measured barriers of other vacancies by 0.12 eV on average."}, "notes": ["Within one search, any second potential only recalculates the energies, with no atom moved, and its figures aren't given here.", "The values leave out spin–orbit coupling."], "caution": "The crystal's structure or ground state is in some doubt; see the notes after the results.", "structure": {"cell": {"a": 10.747, "c": 22.489}, "sites": [["Ba", "6c", 0, 0, 0.1622], ["Ba", "18f", 0.0036, 0.341, 0.6074], ["Bi", "3a", 0, 0, 0], ["Bi", "3b", 0, 0, 0.5], ["Bi", "6c", 0, 0, 0.3418], ["Bi", "18f", 0.0006, 0.3311, 0.4443], ["O", "9d", 0.5, 0, 0.5], ["O", "18f", 0.0444, 0.8784, 0.5863], ["O", "18f", 0.0126, 0.8136, 0.2928], ["O", "18f", -0.0266, 0.4957, 0.1577], ["O", "18f", 0.0178, 0.1701, 0.0565]], "relaxed_in": "r²SCAN", "starting_structure": "a calculated one from the Materials Project"}, "values": {"barrier_eV": null}, "ground_state": {"method": "r²SCAN", "program": "dft", "energy_above_hull_meV_per_atom": 78, "magnetic_order": "none"}, "notes_on_the_results": {"notes": ["No barrier is given, since the perfect crystal is unstable in the learned potential PET-MAD: relaxed from small random shifts, its atoms end up to 0.9 Å from their sites, and its energy falls by 39 meV per atom, which is too far for the search to follow hops between those sites. That rests on structures that the potential relaxed and DFT didn't.", "The remaining notes are on the crystal's structure and ground state.", "The crystal's relaxation moved far from the starting structure.", "The ground state's bands, in r²SCAN, touch or overlap only slightly, and that functional can close a real gap."]}, "run_times": {"this_property": ["The learned potential PET-MAD, relaxations and nudged elastic bands for a vacancy's hops, unfinished (44 atoms): 28 s on 16 vCPUs (AMD EPYC)."]}}